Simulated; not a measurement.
{"formula": "Sc6Sn2CN", "space_group": "P4/mmm", "property": "relaxed structure and formation energy", "method": {"name": "r²SCAN", "program": "dft", "known_error": "On alloys and other crystals with few anions or none in our tests, it missed measured formation enthalpies by 0.05 eV per atom and volumes by 1.5% on average. Its competing phases and elements may have used one too. Put on one zero, their energies agreed within 0.13 meV per atom in nine of ten, but about one magnetic run in fifty ended in another state."}, "notes": ["A learned potential took the relaxation's first steps, and DFT finished it. No distortion of lower symmetry was looked for, except any that an order of spins or orbitals brings, so the crystal may be unstable against one.", "The values with spin–orbit coupling rest on a further run, with no atom moved. All the others leave it out.", "The hull is built from a list of measured and predicted phases of these elements, in the same method. Most of those were relaxed by a learned potential and then loosely by DFT, which in a few left the potential's cell as it was.", "In our tests the cohesive energies of 22 transition metals missed by 0.4 eV per atom on average, and a compound carries its elements' errors in proportion.", "The states at the Fermi level are averaged over about 0.1 eV.", "A label such as Sc1 counts that element's sites, in the structure's order.", "Our list of phases has no other structure of this formula, so none was compared."], "values": {"formation_energy_eV_per_atom": -1.096, "energy_above_hull_meV_per_atom": 0, "cohesive_energy_eV_per_atom": 5.4, "band_gap_eV": 0.0, "states_at_fermi_level_per_eV_per_atom": 0.54, "unenhanced_sommerfeld_coefficient_mJ_per_K2_per_mol_of_atoms": 1.27, "density_g_per_cm3": 4.91, "volume_Å3_per_atom": 18.01, "magnetic_order": "none", "formation_energy_with_spin_orbit_eV_per_atom": -1.096, "band_gap_with_spin_orbit_eV": 0.0, "states_at_fermi_level_with_spin_orbit_per_eV_per_atom": 0.54, "dimensions_of_bonding": 3, "is_polar": false, "nearest_neighbours_Å": {"Sc–N": 2.22, "Sc–C": 2.24, "Sc–Sn": 3.16}, "neighbours": {"Sc1": "2 N at 2.24 Å (180° apart), 8 Sc (4 at 3.16 and 4 at 3.17 Å) and 4 Sn at 3.16 Å", "Sc2": "2 C at 2.24 Å (180° apart), 8 Sc (4 at 3.17 and 4 at 3.18 Å) and 4 Sn at 3.17 Å", "Sc3": "1 N at 2.22 Å, 1 C at 2.26 Å (N–Sc–C 180°), 8 Sc (4 at 3.16 and 4 at 3.18 Å) and 4 Sn at 3.17 Å", "Sn": "12 Sc (4 at 3.16 and 8 at 3.17 Å) [cuboctahedron]", "C": "6 Sc (4 at 2.24 and 2 at 2.26 Å) [CSc₆ octahedron]", "N": "6 Sc (2 at 2.22 and 4 at 2.24 Å) [NSc₆ octahedron]"}, "lowest_mixture_of_other_formulas": [{"formula": "Sc3SnC", "space_group": "Pm-3m", "share_of_atoms": 0.5, "formation_energy_eV_per_atom": -0.898, "structure_is_from": "the Materials Project"}, {"formula": "Sc3SnN", "space_group": "Pm-3m", "share_of_atoms": 0.5, "formation_energy_eV_per_atom": -1.293, "structure_is_from": "OQMD"}], "energy_above_that_mixture_meV_per_atom": 0}, "structure": {"cell": {"a": 4.483, "c": 8.963}, "sites": [["Sc", "2e", 0, 0.5, 0.5], ["Sc", "2f", 0, 0.5, 0], ["Sc", "2g", 0, 0, 0.2519], ["Sn", "2h", 0.5, 0.5, 0.2508], ["C", "1a", 0, 0, 0], ["N", "1b", 0, 0, 0.5]], "relaxed_in": "r²SCAN", "before_relaxation": {"source": "a calculated one from the Alexandria database", "space_group": "P4/mmm", "cell": {"a": 4.499, "c": 8.995}, "sites": [["Sc", "2e", 0, 0.5, 0.5], ["Sc", "2f", 0, 0.5, 0], ["Sc", "2g", 0, 0, 0.2518], ["Sn", "2h", 0.5, 0.5, 0.2506], ["C", "1a", 0, 0, 0], ["N", "1b", 0, 0, 0.5]]}}, "notes_on_the_results": {"notes": ["The formation energy is relative to hcp Sc (ferromagnetic in r²SCAN, unlike the real metal; the moments lower it by about 40 meV per atom), grey Sn, graphite and N₂ molecules.", "No lower state came from starting with parallel or opposed spins."]}, "run_times": {"relaxation_and_ground_state": ["The learned potential PET-MAD, first guess at the structure, which DFT may not use (10 atoms): 14 s on 4 vCPUs (AMD EPYC).", "r²SCAN single point, 10 runs (10 atoms): from 9 s (192 k-points, light settings) to 32 s (192 k-points, spin-polarised, light settings) on 4 vCPUs (AMD EPYC), summing to 3.0 min.", "r²SCAN single point, 2 runs (20 atoms, spin-polarised, light settings): 29 s (96 k-points) and 33 s (98 k-points) on 16 vCPUs (AMD EPYC).", "r²SCAN relaxation (10 atoms, 216 k-points, 4 steps): 19 s on 4 vCPUs (AMD EPYC).", "r²SCAN single point with band energies (10 atoms, 216 k-points, bands at 126 k-points): 11 s on 16 vCPUs (AMD EPYC).", "r²SCAN single point with density of states (10 atoms, 128 k-points, 1,024-point k-mesh for the density of states): 20 s on 4 vCPUs (AMD EPYC).", "r²SCAN+SOC single point with density of states (10 atoms, 128 k-points, 1,024-point k-mesh for the density of states): 18 s on 16 vCPUs (AMD EPYC).", "Together these used 40 vCPU-minutes."]}}